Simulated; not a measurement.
{"property": "adsorption energy", "adsorbate": "H", "adsorbate_name": "hydrogen atom", "adsorbate_formula": "H", "surface": "bare wurtzite ZnO(10-10)", "series": ["Adsorption of single atoms on bare wurtzite ZnO(10-10), changing the element", "Adsorption of H on the bare nonpolar faces of hexagonal semiconductors, changing the compound", "Adsorption of H on bare oxides, changing the oxide", "Adsorption of H on wurtzite ZnO(10-10), changing how the surface is ended"], "definition": "The energy of the slab with one adsorbate, less those of the relaxed clean slab and the free adsorbate, so that a negative one means binding. It has no zero-point, thermal or spin–orbit term.", "method": "Plane-wave PAW DFT, with a dipole correction and Gaussian smearing of 0.01 eV, extrapolated to none. r²SCAN+rVV10 relaxed the slabs at a cutoff of 570 eV with the Γ point. rev-vdW-DF2, RPBE-D3 and HSE06-D3 are self-consistent single points on those structures, at 510 eV. D3 is the dftd3 library's, with zero damping for RPBE and Becke–Johnson damping for HSE06. The free adsorbate is in a box, at Γ. The DFT code's cutoffs are the middle of a smooth edge, and its single points have its search for lower electronic states. Its runs with the adsorbate are spin-polarised, with the total moment held. This state may have a partly filled band, so it and the clean slab also had single points with a Γ-centred 3×3 mesh, with a free moment, which ended at 0.0 μB. Those raise its energy in r²SCAN+rVV10 by 0.31 eV (11% of the first value), and give the values here. A rise from filling a band belongs to this coverage, and would be smaller for a more dilute adsorbate. The structures were relaxed on the first mesh, from which the levels, moments and other properties come too.", "slab": "The slab was cut from the bulk crystal, with 4 bilayers, of which the lowest 2 are held. Its back is bare and relaxed. Its cell has 64 Zn and 64 O, and one adsorbate on one side, which is 0.75 per nm².", "search": "The learned potential PET-MAD with D3 proposed poses from 64 starts and 8 further moves. DFT took a few steps in 6 trials, and went on to relax 2. The search didn't look for reactions with the surface or for sites beneath it, which may lie lower. Starts were put in contact, so a barrier may lie between the gas and a structure here.", "known_errors": "Against 25 measured energies of small molecules on bare MgO, TiO₂ and ZnO, r²SCAN+rVV10 passed our check. It missed them by 0.12 eV on average (20% of their mean), always binding too strongly, and changes between like cases by 0.08 eV (23%). The other methods' errors in the energies were 9% in rev-vdW-DF2, 17% in RPBE-D3, 24% in HSE06-D3 and 19% in ωB97M-V. None of those adsorbates was a radical or a reactive fragment, so this case counts as unchecked. In 76 adsorptions of molecules on silicon and, less often, its oxide and nitride, mostly weak ones, the mean differences from our values corrected to CCSD(T) were 8% (0.05 eV) for r²SCAN+rVV10, 10% for rev-vdW-DF2, 12% for ωB97M-V, 15% for RPBE-D3 and 17% for HSE06-D3. In 70 random cases, two searches that were at least as thorough as this one differed by over 0.05 eV in five (by up to 1.2 eV, or about 50%), and in a sixth only one of them found a minimum with the molecule whole. So a lower structure is missed in a few per cent or more. In 25 cases, 1.3 to 2 times the area moved the energy by 0.02 eV on average (1%), and 0.19 at most. In 27 cases on nine crystalline faces, a slab half as thick again moved it by 0.01 eV on average (1%) and 0.08 at most, but on rutile TiO₂(110) the thickness moved it by up to 0.3 eV (12%).", "doubts": ["Some of these results are doubtful; see the notes after them."], "adsorption_energy_eV": {"r²SCAN+rVV10": -2.49, "rev-vdW-DF2": -2.74, "RPBE-D3": -2.62, "HSE06-D3": null}, "why_null": {"HSE06-D3": "It was run only on the first mesh, which is too coarse for this state."}, "agreement": "The 3 functionals agree on the sign. They span 0.25 eV, or 10% of r²SCAN+rVV10's value.", "the_same_from_half_of_H2_eV": {"r²SCAN+rVV10": -0.15, "rev-vdW-DF2": -0.31, "RPBE-D3": -0.33, "HSE06-D3": null}, "energy_from_the_free_adsorbate_on_the_first_mesh_which_is_too_coarse_eV": {"r²SCAN+rVV10": -2.8, "rev-vdW-DF2": -3.06, "RPBE-D3": -2.93, "HSE06-D3": -2.58}, "in_r²SCAN+rVV10": {"geometry": {"about": "A bond here is a distance within 0.4 Å of the sum of two covalent radii, or 0.3 Å with H.", "binding": "It is bonded to 1 O of the surface.", "bonds_to_the_surface": {"adsorbate H to surface O (which had bonds to 3 Zn)": {"ang": [0.96], "bond_index_ICOBI": [0.79]}}, "height_of_its_lowest_H_over_the_outermost_O_ang": 0.92, "largest_move_in_the_slab_but_for_H_ang": {"Zn": 0.18}, "shortest_distance_to_its_periodic_images_ang": 10.39}, "parts_of_the_energy_on_the_first_mesh_eV": {"straining_the_slab": 0.82, "joining_the_two_in_those_shapes": -3.62}, "rVV10's_term_within_the_whole_eV": -0.06, "bader_charges_e": {"net_on_the_adsorbate's_atoms": 0.58, "at_its_closest_bonds_before_and_after": {"surface O (which had bonds to 3 Zn)": [-1.25, -1.25]}}, "shift_of_the_vacuum_level_on_adsorption_eV": -0.73, "moments_muB": {"free_adsorbate": 1.0, "clean_slab": 0.0, "slab_with_the_adsorbate": 1.0, "of_which_on_the_adsorbate_by_hirshfeld": 0.01, "largest_on_an_atom_of_the_slab": {"Zn": 0.03}}, "vibrations": {"about": "Harmonic and unscaled. The slab is fixed. Modes against the surface are rough, and those under 100 cm⁻¹ aren't listed.", "adsorbed_per_cm": [3658, 722, 607], "change_of_zero_point_energy_on_adsorption_eV": 0.31}, "structure": {"about": "In Å, from the slab's nearest atom, with z along the outward normal.", "cell_ang": [[12.903, 0.0, 0.0], [0.0, 10.392, 0.0], [0.0, 0.0, 26.0]], "adsorbate": ["H 0.00 0.22 0.94"], "nearest_atoms_of_the_slab": ["O 0.00 0.00 0.00", "Zn 0.00 -1.94 -0.41", "Zn 1.72 0.71 -0.94", "Zn -1.72 0.71 -0.94", "O 3.20 0.09 0.06", "O -3.20 0.09 0.06", "O 1.58 2.65 -0.94", "O -1.58 2.65 -0.94", "Zn 0.00 3.57 -0.37", "O 1.67 -2.53 -0.97", "O -1.67 -2.53 -0.97"]}}, "orbital_levels_from_the_vacuum_eV": {"about": "A thin slab's edges differ from a thick crystal's, and may be those of either face. An empty level within 1.2 eV of the vacuum is left out.", "r²SCAN+rVV10": {"clean_slab_over_the_whole_zone": {"highest_filled": -5.9, "lowest_empty": -4.64}, "free_adsorbate": {"highest_filled": -7.98}, "with_the_adsorbate_on_the_mesh": {"highest_filled": -4.26, "lowest_empty": -4.22, "shares_of_those_on_the_adsorbate": [0.01, 0.01]}}, "HSE06": {"clean_slab_over_the_whole_zone": {"highest_filled": -6.7, "lowest_empty": -4.16}, "free_adsorbate": {"highest_filled": -8.71}, "with_the_adsorbate_on_the_mesh": {"highest_filled": -3.93, "lowest_empty": -3.75, "shares_of_those_on_the_adsorbate": [0.02, 0.01]}}}, "notes_on_the_results": {"doubts": ["In HSE06, the DFT code gave the warning gap_may_close for the slab with the adsorbate.", "Its unpaired spin is spread over the slab in r²SCAN+rVV10. A self-trapped state, which could be lower, above all in a hybrid, wasn't searched for.", "With the adsorbate the slab has little or no gap in r²SCAN+rVV10, so the energy may depend more than usual on the cell, the mesh and the functional."]}, "runs_below": "They are those on the slab with its adsorbate, and any that ran out of memory. The references' had like inputs, and are left out with their warnings. The first steps were stopped after six on purpose, which the DFT code can call a failure.", "run_times": ["search for poses with the learned potential PET-MAD-S 1.6.0 and D3 (129 atoms): 315 s on 16 vCPUs (Intel Xeon).", "r²SCAN+rVV10 first steps from several poses in the DFT code, 2 runs (129 atoms): 328 to 569 s each on 8 vCPUs (AMD EPYC).", "r²SCAN+rVV10 relaxation (129 atoms): 82 s on 8 vCPUs (AMD EPYC).", "r²SCAN+rVV10 forces at displaced structures, for vibrations, in the DFT code (129 atoms): 386 s on 8 vCPUs (AMD EPYC).", "r²SCAN+rVV10 single point (129 atoms): 268 s on 8 vCPUs (AMD EPYC).", "rev-vdW-DF2 and RPBE single points (129 atoms): 304 s on 8 vCPUs (Intel Xeon).", "HSE06 single point (129 atoms): 20 s on one H200.", "r²SCAN+rVV10 single point (129 atoms): 239 s on 32 vCPUs (AMD EPYC).", "rev-vdW-DF2 single point (129 atoms): 101 s on 32 vCPUs (AMD EPYC).", "RPBE single point (129 atoms): 188 s on 32 vCPUs (AMD EPYC)."]}